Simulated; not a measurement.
{"reaction": "AlCl2(OCH2CF3) → AlCl2 + OCH2CF3", "what": "Loss of OCH2CF3 from dichloro(2,2,2-trifluoroethoxo)aluminium as a radical, in the gas", "ligands": {"OCH2CF3": "2,2,2-trifluoroethoxo"}, "about": "Each species is calculated as one uncharged molecule in vacuum, in its lowest form found, whatever its form in a real solid, liquid or vapour. Molecules are chosen to fill series, and some have never been made.", "series": ["Loss of OCH2CF3 from MCl2(OCH2CF3) as a radical, in the gas", "Loss of X from AlCl2X as a radical, in the gas"], "method": {"program": "The DFT code, in Gaussian basis sets, with all electrons and scalar relativity (X2C).", "structures": "Shapes, conformers and spins were searched with the learned potential OrbMol-v2. The lowest few of each spin were then relaxed in PBE0-D3(BJ), which also gave the harmonic vibrations. That used x2c-TZVPPall on C and H, and the energies' basis on other atoms.", "energies": "Single points on those structures, each with a search for lower electronic states, in x2c-TZVPPall (quadruple zeta from K on) with added diffuse functions, and with no counterpoise correction. Open shells are unrestricted, and so is a singlet where that lowers it. Each species has the spin that is lowest in ωB97M-V, which is the main method. ωB97M(2) is a double hybrid.", "CCSD(T)": "On restricted Hartree–Fock orbitals, in x2c-TZVPPall, plus MP2's change on going to x2c-QZVPPall with added diffuse functions. Hf to Hg instead have cc-pwCVTZ-PP and cc-pwCVQZ-PP, with core potentials. The valence is correlated, with any shells just under it, and the rest is frozen. It isn't extrapolated to a complete basis.", "thermal_terms": "An ideal gas at 1 bar, of rigid rotors with PBE0-D3(BJ)'s unscaled harmonic vibrations. The entropy of modes under about 100 cm⁻¹ is damped by Grimme's formula. Only one conformer counts, so entropies and free energies of floppy molecules are rough. All the methods share these terms, and the spin–orbit shift.", "charges_and_bond_orders": "Intrinsic charges and spin populations come from the DFT code's own form of intrinsic atomic orbitals, and bond orders are Wiberg–Mayer indices in similar orbitals.", "spin_orbit_coupling": "Only degenerate radicals' first-order lowering is counted, from their PBE0 orbitals, or for a free atom from the DFT code's built-in PBE atom."}, "check_against_measurements": "This reaction counts as unchecked, as the check had too few cases like it. On 36 measured main-group bond enthalpies (nearly all to H, halogens or alkyls, and none of them to Ga or In), ωB97M-V is off by a mean of 10 kJ/mol (3.1%), and passes the marks that were set beforehand.", "check_of_the_search": "Of 139 random reactions that were searched again, with 2.5 times the effort and other random starts, 0 of 263 species and 2 of 32 saddles came out over 4 kJ/mol lower. The largest fall in a barrier was 41 kJ/mol (13%). The reaction enthalpies moved by a mean of 0.1 kJ/mol (0.04%). That leaves out 1 whose repeat hadn't ended.", "products_less_reactants": {"enthalpy_at_298_K_kJ_per_mol": {"ωB97M-V": 493.2, "PBE0-D3(BJ)": 458.7, "r²SCAN-D4": 463.2, "ωB97M(2)": 490.3, "CCSD(T)": 497.7}, "agreement": "The 5 values agree on its sign. They span 39 kJ/mol, or 8% of ωB97M-V's.", "its_parts_kJ_per_mol": {"ωB97M-V electronic energy": 506.2, "spin–orbit shift": 0.0, "PBE0-D3(BJ) zero-point energy": -14.6, "heating to 298 K": 1.6}, "PBE0-D3(BJ)_entropy_at_298_K_J_per_mol_K": 192, "ωB97M-V_Gibbs_energy_at_1_bar_kJ_per_mol": {"298 K": 436, "500 K": 396, "700 K": 356}, "D3(BJ)_dispersion's_part_of_PBE0's_value_kJ_per_mol": 10.2}, "the_broken_bond_in_PBE0-D3(BJ)": {"ligand": "OCH2CF3", "distances_Å": {"Al–O": 1.719}, "bond_order": 0.64, "relaxed_force_constant_N_per_m": 346, "ligand's_intrinsic_charge_e": -0.43, "ligand's_Bader_charge_e": -0.85, "electronic_energy_to_part_the_unrelaxed_fragments_kJ_per_mol": 498, "their_relaxation_afterwards_kJ_per_mol": {"the rest": -1, "the ligand": -26}}, "ceilings_on_the_rate": {"method": "A rough ceiling, as no path was searched: the equilibrium constant, times the rate at which the two products would rejoin if every collision of hard spheres 5 Å across did so, and at most kT/h. A barrier to rejoining, a change of spin or the need to line up makes the real rate lower, perhaps by powers of ten. It's the forward rate alone, in the high-pressure limit, so a small molecule at a reactor's pressure can be far slower, and a surface far faster. The rates aren't checked against measurements, and an error of 10 kJ/mol changes one 8-fold at 300 °C. The methods share their entropies, whose error can be tenfold too, and isn't in the spread.", "200 °C": {"log10_of_the_rate_per_s": {"ωB97M-V": -34.5, "PBE0-D3(BJ)": -30.7, "r²SCAN-D4": -31.2, "ωB97M(2)": -34.2, "CCSD(T)": -35.0}, "spread_across_methods_in_powers_of_ten": 4.3, "in_ωB97M-V": {"set_by": "the products' parting", "ΔH_kJ_per_mol": 492, "log10_of_the_prefactor_of_exp(−ΔH/RT)_per_s": 19.8}}, "300 °C": {"log10_of_the_rate_per_s": {"ωB97M-V": -25.0, "PBE0-D3(BJ)": -21.9, "r²SCAN-D4": -22.3, "ωB97M(2)": -24.8, "CCSD(T)": -25.4}, "spread_across_methods_in_powers_of_ten": 3.6, "in_ωB97M-V": {"set_by": "the products' parting", "ΔH_kJ_per_mol": 491, "log10_of_the_prefactor_of_exp(−ΔH/RT)_per_s": 19.7}}, "400 °C": {"log10_of_the_rate_per_s": {"ωB97M-V": -18.3, "PBE0-D3(BJ)": -15.7, "r²SCAN-D4": -16.0, "ωB97M(2)": -18.1, "CCSD(T)": -18.7}, "spread_across_methods_in_powers_of_ten": 3.0, "in_ωB97M-V": {"set_by": "the products' parting", "ΔH_kJ_per_mol": 490, "log10_of_the_prefactor_of_exp(−ΔH/RT)_per_s": 19.7}}}, "species": [{"species": "AlCl2(OCH2CF3)", "name": "dichloro(2,2,2-trifluoroethoxo)aluminium", "formula": "C2H2AlCl2F3O", "spin": "singlet", "starts_relaxed": {"by the learned potential": 32, "by DFT, until clearly higher": 3}, "in_PBE0-D3(BJ)": {"bonds_to_the_centre": [{"ligand": "Cl", "count": 2, "distances_Å": {"Al–Cl": 2.085}, "bond_order": 0.92, "relaxed_force_constant_N_per_m": 262, "ligand's_intrinsic_charge_e": -0.38}, {"ligand": "OCH2CF3", "count": 1, "distances_Å": {"Al–O": 1.719}, "bond_order": 0.64, "relaxed_force_constant_N_per_m": 346, "ligand's_intrinsic_charge_e": -0.43}], "angles_degrees": {"Cl–Al–Cl": [120], "Cl–Al–O": [118, 119]}, "centre's_charge_e": {"intrinsic": 1.18, "Bader": 2.48}, "dipole_moment_D": 3.22, "highest_filled_level_eV": -8.86, "orbital_gap_eV": 8.23, "zero_point_energy_kJ_per_mol": 134.7, "entropy_at_298_K_J_per_mol_K": 421, "strongest_harmonic_infrared_bands_[cm⁻¹,km/mol]": [[613, 192], [782, 152], [1193, 174], [1238, 199], [1341, 150]], "atoms_Å": "Al 0.000 0.000 0.000; Cl 0.351 -0.577 1.973; Cl -0.589 1.948 -0.406; F -1.866 -1.455 -2.574; C -1.340 -2.042 -1.519; F -1.662 -1.188 -0.429; F -1.975 -3.171 -1.290; C 0.173 -2.155 -1.547; O 0.722 -0.919 -1.260; H 0.452 -2.929 -0.820; H 0.460 -2.497 -2.545"}}, {"species": "AlCl2", "name": "aluminium dichloride", "formula": "AlCl2", "spin": "doublet", "⟨S²⟩_in_ωB97M-V": 0.751, "starts_relaxed": {"by the learned potential": 8, "by DFT, until clearly higher": 3}, "in_PBE0-D3(BJ)": {"bonds_to_the_centre": [{"ligand": "Cl", "count": 2, "distances_Å": {"Al–Cl": 2.101}, "bond_order": 1.0, "relaxed_force_constant_N_per_m": 241, "ligand's_intrinsic_charge_e": -0.36}], "angles_degrees": {"Cl–Al–Cl": [119]}, "centre's_charge_e": {"intrinsic": 0.72, "Bader": 1.63}, "centre's_intrinsic_spin_population": 0.83, "dipole_moment_D": 1.49, "highest_filled_level_eV": -6.72, "orbital_gap_eV": 3.38, "zero_point_energy_kJ_per_mol": 7.0, "entropy_at_298_K_J_per_mol_K": 290, "strongest_harmonic_infrared_bands_[cm⁻¹,km/mol]": [[144, 7], [456, 46], [571, 169]], "atoms_Å": "Al 0.000 0.000 0.000; Cl 0.997 0.455 -1.792; Cl 0.917 -1.303 1.369"}}, {"species": "OCH2CF3", "name": "2,2,2-trifluoroethoxyl radical", "formula": "C2H2F3O", "smiles": "[O]CC(F)(F)F", "spin": "doublet", "⟨S²⟩_in_ωB97M-V": 0.754}], "run_times": ["search over shapes, conformers and spins, with the learned potential OrbMol-v2, 3 runs (3 to 11 atoms): 9 to 88 s each on 4 vCPUs (AMD EPYC, Intel Xeon).", "PBE0-D3(BJ) relaxations and vibrations, in the DFT code (11 atoms): 181 s on 8 vCPUs (AMD EPYC).", "single points in four functionals, with PBE0's charges and bond orders, in the DFT code (11 atoms): 67 s on 8 vCPUs (AMD EPYC).", "PBE0-D3(BJ) relaxations and vibrations, in the DFT code, 2 runs (3 to 8 atoms): 31 to 200 s each on 4 vCPUs (AMD EPYC).", "single points in four functionals, with PBE0's charges and bond orders, in the DFT code, 2 runs (3 to 8 atoms): 10 to 88 s each on 4 vCPUs (AMD EPYC).", "CCSD(T) in a triple-zeta basis, and MP2 in a quadruple-zeta one, in the DFT code (11 atoms): 158 s on 16 vCPUs (AMD EPYC).", "CCSD(T) in a triple-zeta basis, and MP2 in a quadruple-zeta one, in the DFT code (3 atoms): 8 s on 4 vCPUs (AMD EPYC).", "CCSD(T) in a triple-zeta basis, and MP2 in a quadruple-zeta one, in the DFT code (8 atoms): 290 s on 8 vCPUs (AMD EPYC).", "PBE0-D3(BJ) single points of the two unrelaxed fragments, in the DFT code (8 atoms): 12 s on 4 vCPUs (AMD EPYC)."]}